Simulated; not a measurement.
{"formula": "MgRuRh6", "space_group": "P4/mmm", "property": "electric field gradients and quadrupole couplings", "method": {"name": "r²SCAN", "program": "dft", "known_error": "In our tests on 74 crystals, 83 quadrupole couplings of various elements lay typically 10% from the measured ones, and within 25% four times in five, though small ones can be far off."}, "notes": ["The gradients are for atoms at rest. Vzz is the tensor's principal value of largest size. A coupling is the size of eQVzz/h, for the isotope's tabulated quadrupole moment Q (Stone, IAEA, INDC(NDS)-0833, 2021). A site's number counts its element's sites in the structure's order."], "caution": "Some of these results are doubtful; see the notes after them.", "structure": {"cell": {"a": 3.806, "c": 7.689}, "sites": [["Mg", "1a", 0, 0, 0], ["Ru", "1b", 0, 0, 0.5], ["Rh", "1c", 0.5, 0.5, 0], ["Rh", "1d", 0.5, 0.5, 0.5], ["Rh", "4i", 0, 0.5, 0.2584]], "relaxed_in": "r²SCAN", "starting_structure": "a calculated one from the Alexandria database"}, "values": {"sites": {"Mg": {"Vzz_1e21_V_per_m2": 0.28, "asymmetry": 0.0, "Vzz_axis": "along c", "isotope": "25Mg", "quadrupole_coupling_size_MHz": 1.34, "highest_NQR_line_MHz": 0.401}, "Ru": {"Vzz_1e21_V_per_m2": -0.38, "asymmetry": 0.0, "isotope": "101Ru", "quadrupole_coupling_size_MHz": 4.28, "highest_NQR_line_MHz": 1.28}, "Rh1": {"Vzz_1e21_V_per_m2": -0.89, "asymmetry": 0.0}, "Rh2": {"Vzz_1e21_V_per_m2": -2.16, "asymmetry": 0.0}, "Rh3": {"Vzz_1e21_V_per_m2": -1.86, "asymmetry": 0.16}}}, "ground_state": {"method": "r²SCAN", "program": "dft", "energy_above_hull_meV_per_atom": 28, "magnetic_order": "none"}, "notes_on_the_results": {"notes": ["At Ru, Rh1, Rh2 and Rh3, a coarser mesh of k-points may change the gradient by up to a quarter, or by 0.04 × 10²¹ V/m² where it is small."]}, "run_times": {"this_property": ["r²SCAN single point with electric field gradients (8 atoms, 3,388 k-points): 16 s on 16 vCPUs (AMD EPYC).", "r²SCAN single point with electric field gradients (8 atoms, 1,690 k-points): 36 s on 4 vCPUs (AMD EPYC).", "Together these used 6.7 vCPU-minutes."]}}